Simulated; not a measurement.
{"formula": "NiAu2Bi4", "space_group": "R-3m", "property": "Mössbauer parameters", "of": {"nucleus": "197Au"}, "method": {"name": "r²SCAN+rVV10", "program": "dft", "known_error": "Those of linear gold(I) were 11 to 38% too small, and those of square-planar gold(III) up to 1.9 mm/s off, most of all where the measured one is near zero."}, "notes": ["Spin–orbit coupling is left out, which can move the gradients at and beside Au and Bi. In our tests it moved some heavy elements' by next to nothing, and Bi's in Bi₂Se₃ by over half.", "The line was fitted to shifts from −1.47 to +2.45 mm/s, so one outside that range may be further off."], "values": {"sites": {"Au": {"isomer_shift_mm_per_s": null, "quadrupole_splitting_mm_per_s": -0.73, "Vzz_1e21_V_per_m2": -6.92, "asymmetry": 0, "Vzz_axis": "along c (towards a neighbouring Ni)"}}}, "structure": {"cell": {"a": 4.196, "c": 34.09}, "sites": [["Ni", "3a", 0, 0, 0], ["Au", "6c", 0, 0, 0.0836], ["Bi", "6c", 0, 0, 0.2036], ["Bi", "6c", 0, 0, 0.3692]], "relaxed_in": "r²SCAN+rVV10", "starting_structure": "a calculated one from the Alexandria database"}, "ground_state": {"method": "r²SCAN+rVV10", "program": "dft", "energy_above_hull_meV_per_atom": 52, "magnetic_order": "none"}, "notes_on_the_results": {"notes": ["The parameters are for atoms at rest. Velocities are for the γ ray of 77.3 keV. The splitting has the sign of eQVzz, for the ground level's tabulated quadrupole moment Q of +547 mb (Stone, IAEA, INDC(NDS)-0833, 2021).", "At Au the isomer shift comes out as +3.09 mm/s.", "By Löwdin's projections in the DFT code, Au's d orbitals hold 9.63 electrons, and dxy + dx²−y² − (dxz + dyz)/2 − dz² is 0.00, with z along the axis of Vzz. These counts move charge from anions to cations, so they compare only between sites with like neighbours, and to about 0.03 electron. A positive imbalance makes Vzz more positive, but uneven p orbitals, which aren't counted, often outweigh it.", "The isomer shift is against a source in Pt, from the density at the nucleus by a straight line that is fitted to the measured shifts of 12 sites. It misses those by nearly a fifth of their range, so the shift isn't given as a value."]}, "run_times": {"this_property": ["r²SCAN+rVV10 single point with electric field gradients (7 atoms, 2,700 k-points): 1.9 min on 4 vCPUs (Intel Xeon).", "r²SCAN+rVV10 single point with electric field gradients on a coarser k-mesh as a check (7 atoms, 1,250 k-points): 60 s on 4 vCPUs (Intel Xeon).", "r²SCAN+rVV10 single point (7 atoms, 675 k-points): 29 s on 4 vCPUs (AMD EPYC).", "Together these used 13 vCPU-minutes."]}}